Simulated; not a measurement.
{"formula": "Zr6Fe23", "space_group": "Fm-3m", "property": "relaxed structure and formation energy", "method": {"name": "r²SCAN", "program": "dft", "known_error": "On magnetic metals in our tests, it missed measured formation enthalpies by 0.08 eV per atom and volumes by 2% on average. Its competing phases and elements may have used one too. Put on one zero, their energies agreed within 0.13 meV per atom in nine of ten, but about one magnetic run in fifty ended in another state."}, "notes": ["A learned potential took the relaxation's first steps, and DFT finished it. No distortion of lower symmetry was looked for, except any that an order of spins or orbitals brings, so the crystal may be unstable against one.", "The hull is built from a list of measured and predicted phases of these elements, in the same method. Most of those were relaxed by a learned potential and then loosely by DFT, which in a few left the potential's cell as it was.", "In our tests the cohesive energies of 22 transition metals missed by 0.4 eV per atom on average, and a compound carries its elements' errors in proportion.", "The states at the Fermi level are averaged over about 0.1 eV.", "A label such as Fe1 counts that element's sites, in the structure's order.", "The formation energy is relative to ω-Zr (lower in r²SCAN than its usual form) and ferromagnetic bcc Fe.", "Our list of phases has no other structure of this formula, so none was compared.", "r²SCAN puts the magnetic metals Cr, Fe and Co too low in energy beside many of their compounds, so one that has been made can seem unstable, most of all where that element is among its competing phases. In our tests, the formation energies of CoSb, Co₂P, Zr₂Co, HfCo₂, FeGe, FeSi and Cr₃Si lay about 0.1 to 0.2 eV per atom above measured ones, but those of Pt's alloys with Cr or Fe (CrPt₃, FePt, FePt₃ and Fe₃Pt) lay about as far below.", "r²SCAN can give a metal moments that are too large, or that the real one lacks, and can choose the wrong order."], "structure": {"cell": {"a": 11.749}, "sites": [["Zr", "24e", 0.2956, 0, 0], ["Fe", "4a", 0, 0, 0], ["Fe", "24d", 0, 0.25, 0.25], ["Fe", "32f", 0.1215, 0.1215, 0.1215], ["Fe", "32f", 0.3267, 0.3267, 0.3267]], "relaxed_in": "r²SCAN", "before_relaxation": {"source": "a calculated one from the Materials Project", "space_group": "Fm-3m", "cell": {"a": 11.74}, "sites": [["Zr", "24e", 0.2954, 0, 0], ["Fe", "4a", 0, 0, 0], ["Fe", "24d", 0, 0.25, 0.25], ["Fe", "32f", 0.1215, 0.1215, 0.1215], ["Fe", "32f", 0.3267, 0.3267, 0.3267]]}}, "values": {"formation_energy_eV_per_atom": -0.129, "energy_above_hull_meV_per_atom": 5, "cohesive_energy_eV_per_atom": 5.01, "band_gap_eV": 0.0, "states_at_fermi_level_per_eV_per_atom": 0.58, "unenhanced_sommerfeld_coefficient_mJ_per_K2_per_mol_of_atoms": 1.37, "density_g_per_cm3": 7.5, "volume_Å3_per_atom": 13.98, "magnetic_order": "ferrimagnetic", "kind_of_order_is_decided_in_this_method": true, "net_moment_μB_per_formula_unit": 50.45, "dimensions_of_bonding": 3, "is_polar": false, "nearest_neighbours_Å": {"Fe–Fe": 2.4, "Zr–Fe": 2.87}, "neighbours": {"Zr": "12 Fe (4 at 2.87, 4 at 2.90 and 4 at 2.99 Å) and 4 Zr at 3.40 Å", "Fe1": "8 Fe at 2.47 Å [cube]", "Fe2": "8 Fe (4 at 2.40 and 4 at 2.57 Å) and 4 Zr at 2.99 Å [icosahedron]", "Fe3": "10 Fe at 2.47 to 2.86 Å and 3 Zr at 2.87 Å", "Fe4": "9 Fe (3 at 2.40, 3 at 2.55 and 3 at 2.56 Å) and 3 Zr at 2.90 Å [icosahedron]"}, "lowest_mixture_of_other_formulas": [{"formula": "ZrFe5", "space_group": "F-43m", "share_of_atoms": 0.759, "formation_energy_eV_per_atom": -0.113, "structure_is_by_analogy": true}, {"formula": "ZrFe2", "space_group": "Fd-3m", "share_of_atoms": 0.241, "formation_energy_eV_per_atom": -0.199, "structure_is_from": "the Materials Project"}], "energy_above_that_mixture_meV_per_atom": 5}, "measured": ["Measured: volume 13.77 Å³/atom (diffraction)."], "notes_on_the_results": {"notes": ["The relaxed crystal is itself among the listed phases, one from the Materials Project, and the Materials Project or the COD lists a sample in its space group."]}, "run_times": {"relaxation_and_ground_state": ["The learned potential PET-OMat, first guess at the structure, which DFT may not use (29 atoms): 11 s on 4 vCPUs (Intel Xeon).", "r²SCAN single point (29 atoms, 3×3×3 k-mesh, spin-polarised): 60 s on 4 vCPUs (AMD EPYC).", "r²SCAN single point, 5 runs (29 atoms, 5×5×5 k-mesh, spin-polarised, light settings): 30 s to 6.3 min each on 16 vCPUs (AMD EPYC), summing to 19 min.", "r²SCAN single point (58 atoms, 64 k-points, spin-polarised, light settings): 31 min on 32 vCPUs (AMD EPYC).", "r²SCAN relaxation, 2 runs (29 atoms, 5×5×5 k-mesh, spin-polarised): 36 s (6 steps) and 42 s (5 steps) on 16 vCPUs (AMD EPYC).", "r²SCAN single point (29 atoms, 5×5×5 k-mesh, light settings): 24 s on 4 vCPUs (AMD EPYC).", "r²SCAN single point, 9 runs (29 atoms, spin-polarised): from 13 s (5×5×5 k-mesh, light settings) to 55 s (6×6×6 k-mesh) on 16 vCPUs (AMD EPYC), summing to 4.1 min.", "r²SCAN single point, with its SCF unconverged (58 atoms, 64 k-points, spin-polarised, light settings): 14 min on 16 vCPUs (AMD EPYC).", "r²SCAN single point with band energies (29 atoms, 6×6×6 k-mesh, bands at 29 k-points, spin-polarised): 67 s on 16 vCPUs (AMD EPYC).", "Together these used 27 vCPU-hours."]}}